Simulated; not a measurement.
{"formula": "Sc4Pd3Au2", "space_group": "C2/m", "property": "relaxed structure and formation energy", "method": {"name": "r²SCAN", "program": "our DFT code", "known_error": "On alloys and other crystals with few anions or none in our tests, it missed measured formation enthalpies by 0.05 eV per atom and volumes by 1.5% on average. Its competing phases and elements may have used any of our builds. Put on one zero, their energies agreed within 0.13 meV per atom in nine of ten, but about one magnetic run in fifty ended in another state."}, "notes": ["A learned potential took the relaxation's first steps, and DFT finished it. No distortion of lower symmetry was looked for, except any that an order of spins or orbitals brings, so the crystal may be unstable against one.", "The values with spin–orbit coupling rest on a further run, with no atom moved. All the others leave it out. In our tests on six compounds, our DFT code and VASP differed by 0.01 eV per atom on average in the coupling's effect on the formation energy.", "The hull is built from a list of measured and predicted phases of these elements, in the same method. Most of those were relaxed by a learned potential and then loosely by DFT, which in a few left the potential's cell as it was.", "In our tests the cohesive energies of 22 transition metals missed by 0.4 eV per atom on average, and a compound carries its elements' errors in proportion.", "The states at the Fermi level are averaged over about 0.1 eV.", "A label such as Sc1 counts that element's sites, in the structure's order.", "The formation energy is relative to hcp Sc (ferromagnetic in r²SCAN, unlike the real metal; the moments lower that metal by about 40 meV per Sc atom), fcc Pd (ferromagnetic in r²SCAN, unlike the real metal; the moments lower that metal by about 10 meV per Pd atom) and fcc Au.", "Our list of phases has no other structure of this formula, so none was compared."], "values": {"formation_energy_eV_per_atom": -0.817, "energy_above_hull_meV_per_atom": 80, "cohesive_energy_eV_per_atom": 4.73, "band_gap_eV": 0.0, "states_at_fermi_level_per_eV_per_atom": 0.54, "unenhanced_sommerfeld_coefficient_mJ_per_K2_per_mol_of_atoms": 1.28, "density_g_per_cm3": 9.12, "volume_Å3_per_atom": 18.07, "magnetic_order": "none", "formation_energy_with_spin_orbit_eV_per_atom": -0.831, "band_gap_with_spin_orbit_eV": 0.0, "states_at_fermi_level_with_spin_orbit_per_eV_per_atom": 0.53, "dimensions_of_bonding": 3, "is_polar": false, "nearest_neighbours_Å": {"Sc–Pd": 2.63, "Sc–Au": 2.79}, "neighbours": {"Sc1": "6 Pd at 2.63 to 3.01 Å, 3 Au (2 at 2.86 and 1 at 3.03 Å) and 4 Sc (1 at 2.96, 2 at 3.22 and 1 at 3.56 Å)", "Sc2": "4 Au (2 at 2.79, 1 at 2.83 and 1 at 3.00 Å), 4 Pd (2 at 2.82, 1 at 2.84 and 1 at 3.04 Å) and 6 Sc at 3.22 to 3.56 Å", "Pd1": "8 Sc (4 at 2.82, 2 at 2.90 and 2 at 3.04 Å) and 4 Au at 3.19 Å", "Pd2": "6 Sc at 2.63 to 3.01 Å, 3 Pd (1 at 2.72 and 2 at 3.00 Å) and 3 Au (1 at 2.99 and 2 at 3.07 Å) [cuboctahedron]", "Au": "7 Sc at 2.79 to 3.03 Å and 5 Pd (1 at 2.99, 2 at 3.07 and 2 at 3.19 Å)"}, "lowest_mixture_of_other_formulas": [{"formula": "ScPd", "space_group": "Pm-3m", "share_of_atoms": 0.667, "formation_energy_eV_per_atom": -0.908, "structure_is_from": "the Materials Project"}, {"formula": "ScAu2", "space_group": "I4/mmm", "share_of_atoms": 0.333, "formation_energy_eV_per_atom": -0.874, "structure_is_from": "the Materials Project"}], "energy_above_that_mixture_meV_per_atom": 80}, "structure": {"cell": {"a": 8.703, "b": 4.394, "c": 8.622, "beta": 99.49}, "sites": [["Sc", "4i", 0.042, 0, 0.3408], ["Sc", "4i", 0.3497, 0, 0.115], ["Pd", "2a", 0, 0, 0], ["Pd", "4i", 0.3443, 0, 0.4436], ["Au", "4i", 0.3043, 0, 0.782]], "relaxed_in": "r²SCAN", "before_relaxation": {"source": "a calculated one from the Alexandria database", "space_group": "C2/m", "cell": {"a": 8.708, "b": 4.443, "c": 8.669, "beta": 98.82}, "sites": [["Sc", "4i", 0.0391, 0, 0.3399], ["Sc", "4i", 0.3485, 0, 0.1141], ["Pd", "2a", 0, 0, 0], ["Pd", "4i", 0.3442, 0, 0.4414], ["Au", "4i", 0.3057, 0, 0.7807]]}}, "notes_on_the_results": {"notes": ["No lower state came from starting with parallel or opposed spins."]}, "run_times": {"relaxation_and_ground_state": ["The learned potential PET-MAD, first guess at the structure, which DFT may not use (9 atoms): 11 s on 4 vCPUs (AMD EPYC).", "Our DFT code, r²SCAN single point, 9 runs (9 atoms): from 14 s (200 k-points, light settings) to 46 s (200 k-points, spin-polarised, light settings) on 4 vCPUs (Intel Xeon), summing to 4.5 min.", "Our DFT code, r²SCAN single point, 3 runs: from 8 s (9 atoms, 576 k-points) to 17 s (18 atoms, 100 k-points, spin-polarised, light settings) on 16 vCPUs (AMD EPYC), summing to 40 s.", "Our DFT code, r²SCAN relaxation (9 atoms, 288 k-points, 6 steps): 15 s on 16 vCPUs (Intel Xeon).", "Our DFT code, r²SCAN single point with band energies (9 atoms, 300 k-points, bands at 368 k-points): 10 s on 16 vCPUs (AMD EPYC).", "Our DFT code, r²SCAN single point with density of states (9 atoms, 144 k-points, 1,152-point k-mesh for the density of states): 10 s on 16 vCPUs (AMD EPYC).", "Our DFT code, r²SCAN+SOC single point with density of states (9 atoms, 144 k-points, 1,152-point k-mesh for the density of states): 37 s on 16 vCPUs (AMD EPYC).", "Together these used 49 vCPU-minutes."]}}